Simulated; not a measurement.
{"formula": "AlGeTe", "space_group": "R-3m", "property": "electric field gradients and quadrupole couplings", "method": {"name": "r²SCAN+rVV10", "program": "dft", "known_error": "In our tests on 74 crystals, 83 quadrupole couplings of various elements lay typically 10% from the measured ones, and within 25% four times in five, though small ones can be far off."}, "notes": ["The gradients are for atoms at rest. Vzz is the tensor's principal value of largest size. A coupling is the size of eQVzz/h, for the isotope's tabulated quadrupole moment Q (Stone, IAEA, INDC(NDS)-0833, 2021).", "Spin–orbit coupling is left out, which can move the gradients at and beside Te. In our tests it moved some heavy elements' by next to nothing, and Bi's in Bi₂Se₃ by over half.", "The remaining notes are on the crystal's structure and ground state.", "Without spin–orbit coupling, a narrow gap in r²SCAN+rVV10 of a compound of Sb, Te, Hg or Tl can be too wide as well as too narrow."], "values": {"sites": {"Al": {"Vzz_1e21_V_per_m2": -3.0, "asymmetry": 0.0, "Vzz_axis": "along c (towards a neighbouring Ge)", "isotope": "27Al", "quadrupole_coupling_size_MHz": 10.6, "highest_NQR_line_MHz": 3.19}, "Ge": {"Vzz_1e21_V_per_m2": -6.41, "asymmetry": 0.0, "isotope": "73Ge", "quadrupole_coupling_size_MHz": 30.4, "highest_NQR_line_MHz": 5.06}, "Te": {"Vzz_1e21_V_per_m2": -13.6, "asymmetry": 0.0}}}, "structure": {"cell": {"a": 4.055, "c": 35.526}, "sites": [["Al", "6c", 0, 0, 0.2472], ["Ge", "6c", 0, 0, 0.1782], ["Te", "6c", 0, 0, 0.3839]], "relaxed_in": "r²SCAN+rVV10", "starting_structure": "a calculated one, made by putting other elements into a structure from the Materials Project or the Crystallography Open Database and relaxing it with the learned potential PET-OMat"}, "ground_state": {"method": "r²SCAN+rVV10", "program": "dft", "energy_above_hull_meV_per_atom": 0, "magnetic_order": "none"}, "notes_on_the_results": {"notes": ["By Löwdin's projections, Al's p orbital along the axis of Vzz holds 0.70 electrons, and the two across it 0.55 each on average. These counts move charge from anions to cations, so they compare only between sites with like neighbours, and to about 0.03 electron. In our tests an imbalance of under 0.2 electron followed the gradient poorly."]}, "run_times": {"this_property": ["r²SCAN+rVV10 single point with electric field gradients (6 atoms, 338 k-points): 12 s on 4 vCPUs (AMD EPYC).", "r²SCAN+rVV10 single point (6 atoms, 338 k-points): 16 s on 4 vCPUs (Intel Xeon).", "Together these used 1.9 vCPU-minutes."]}}